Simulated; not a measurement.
{"formula": "C10H13CuN3O6", "space_group": "P-1", "property": "magnetic ground state among collinear orders", "method": {"name": "r²SCAN+rVV10", "program": "dft", "known_error": "On insulators without a U in our tests, it told rightly whether a magnet has a net moment or is an antiferromagnet in 124 of 135, missed measured ordered moments by 0.4 μB on average, and gave an order to 9 of 22 that really have none. Its competing phases and elements may have used any of our builds. Put on one zero, their energies agreed within 0.13 meV per atom in nine of ten, but about one magnetic run in fifty ended in another state."}, "notes": ["The moments are spins alone, and a site's is that within a sphere whose radius is about 0.4 of its atom's shortest bond.", "A label such as N2 counts that element's sites, in the structure's order.", "r²SCAN binds monovalent Cu in oxides too weakly against divalent Cu and the metal, by about 0.1 eV for each Cu atom in our test against measurement. So it makes Cu₂O unstable against CuO and Cu, though the real one is stable.", "Without a U, the gap in r²SCAN+rVV10 of a compound with moments on an open d shell can be several times too narrow."], "caution": "Some of these results are doubtful; see the notes after them.", "structure": {"cell": {"a": 5.461, "b": 6.534, "c": 17.027, "alpha": 91.86, "beta": 95.13, "gamma": 106.22}, "sites": [["N", "2i", 0.1253, 0.305, 0.0524], ["N", "2i", 0.1304, 0.7723, 0.6046], ["N", "2i", 0.3841, 0.9463, 0.2124], ["H", "2i", 0.0276, 0.4598, 0.6416], ["H", "2i", 0.0345, 0.8773, 0.5844], ["H", "2i", 0.0941, 0.8366, 0.2838], ["H", "2i", 0.2352, 0.33, 0.8266], ["H", "2i", 0.2363, 0.4588, 0.4014], ["H", "2i", 0.1878, 0.7528, 0.4834], ["H", "2i", 0.249, 0.5444, 0.5389], ["H", "2i", 0.293, 0.3791, 0.1569], ["H", "2i", 0.3707, 0.3705, 0.9648], ["H", "2i", 0.3392, 0.8809, 0.0145], ["H", "2i", 0.3555, 0.2479, 0.6041], ["H", "2i", 0.3504, 0.9561, 0.8679], ["H", "2i", 0.4634, 0.3661, 0.6881], ["Cu", "2i", 0.3759, 0.9227, 0.6959], ["C", "2i", 0.0247, 0.7677, 0.0843], ["C", "2i", 0.041, 0.2497, 0.8383], ["C", "2i", 0.0552, 0.4059, 0.3637], ["C", "2i", 0.0974, 0.3399, 0.2811], ["C", "2i", 0.1421, 0.8414, 0.2235], ["C", "2i", 0.1754, 0.3097, 0.9801], ["C", "2i", 0.2665, 0.7155, 0.5406], ["C", "2i", 0.2802, 0.8684, 0.0736], ["C", "2i", 0.4491, 0.1679, 0.4465], ["C", "2i", 0.4523, 0.9572, 0.1381], ["O", "2i", 0.0867, 0.8002, 0.7575], ["O", "2i", 0.3034, 0.4298, 0.2542], ["O", "2i", 0.3121, 0.1818, 0.5002], ["O", "2i", 0.3451, 0.3798, 0.1025], ["O", "2i", 0.3241, 0.2509, 0.6598], ["O", "2i", 0.362, 0.0664, 0.3801]], "relaxed_in": "r²SCAN+rVV10", "starting_structure": "a measured one from the Crystallography Open Database"}, "values": {"magnetic_order": "antiferromagnetic", "kind_of_order_is_decided_in_this_method": false, "net_moment_μB_per_formula_unit": 0.0, "site_moments_μB": {"N2": [0.04, -0.04], "N3": [0.05, -0.05], "Cu": [0.66, -0.66], "O1": [0.06, -0.06], "O6": [0.05, -0.05]}, "list_of_orders": [{"order": "the ground state's order (spins opposed in none of the Cu–Cu pairs at 5.46 Å, none at 6.53 Å, all at 6.98 Å and all at 10.30 Å)", "energy_meV_per_magnetic_atom": -0.1}, {"order": "spins opposed in none of the Cu–Cu pairs at 5.46 Å, none at 6.53 Å, all at 6.98 Å and none at 10.30 Å", "energy_meV_per_magnetic_atom": -0.1}, {"order": "spins opposed in all of the Cu–Cu pairs at 5.46 Å, all at 6.53 Å, all at 6.98 Å and all at 10.30 Å", "energy_meV_per_magnetic_atom": -0.1}, {"order": "spins opposed in all of the Cu–Cu pairs at 5.46 Å, all at 6.53 Å, all at 6.98 Å and none at 10.30 Å", "energy_meV_per_magnetic_atom": -0.1}, {"order": "parallel spins", "energy_meV_per_magnetic_atom": 0}]}, "ground_state": {"method": "r²SCAN+rVV10", "program": "dft", "energy_above_hull_meV_per_atom": 239}, "notes_on_the_results": {"notes": ["By their coarse meshes of k-points, the list's energies can be several meV off.", "The lowest orders that were compared lie within 1 meV per magnetic atom of each other, so in this method the crystal would order only below about 10 K, if at all, unless other pairs of spins couple more strongly.", "The magnetic order is undecided, since the lowest states are too close to rank with confidence. One of them has a net moment of 1.0 μB per formula unit, and the values are for another. Spins are parallel out to 6.53 Å, and opposed in all of the Cu–Cu pairs at 6.98 Å and in none at 7.25 Å. The spins form alternating (001) layers, 6.6 to 10.3 Å apart.", "This is the lowest state found from 17 collinear starts. The list's distances and energies, per Cu, are from rougher runs with fewer k-points, on the structure relaxed from parallel spins. With the full k-points, and relaxed only where that promised a gain, this state lies 0.1 meV per Cu below parallel spins. Relaxing this order promised next to no gain, so its structure is the one to which the parallel start relaxed. In the rougher runs, an opposed order at −0.1 meV per Cu has a gap in r²SCAN+rVV10 that is 0.06 eV wider than parallel spins'. The list leaves out further states, from −0.1 up."]}}